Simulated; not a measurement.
{"formula": "P", "space_group": "P-1", "property": "point defect", "of": {"defect": "S on P's site", "site": ["P", "2i", 0.2898, 0.3689, 0.3291]}, "method": {"name": "r²SCAN+rVV10 supercell at one k-point, searched from several starting structures in PBEsol, corrected for its size, and set against HSE06's band edges", "program": "VASP 6.6.1, with our DFT code for the band edges and the permittivity, and pydefect 0.10.1 for the correction"}, "notes": ["Only the nearest neighbours are listed, so longer bonds may be left out.", "The remaining notes are on the crystal's structure and ground state.", "The gap in r²SCAN+rVV10 is typically 20 to 30% too narrow, by our tests."], "structure": {"cell": {"a": 7.134, "b": 11.684, "c": 12.376, "alpha": 105.01, "beta": 107.13, "gamma": 96.34}, "sites": [["P", "2i", 0.0042, 0.4296, 0.3366], ["P", "2i", 0.0362, 0.9495, 0.4209], ["P", "2i", 0.0379, 0.1029, 0.3457], ["P", "2i", 0.0369, 0.4732, 0.7955], ["P", "2i", 0.0467, 0.9887, 0.8463], ["P", "2i", 0.0822, 0.4172, 0.0656], ["P", "2i", 0.1193, 0.8342, 0.9082], ["P", "2i", 0.181, 0.2699, 0.1344], ["P", "2i", 0.2305, 0.6585, 0.3328], ["P", "2i", 0.2344, 0.8273, 0.6478], ["P", "2i", 0.2422, 0.7243, 0.7733], ["P", "2i", 0.2506, 0.1858, 0.6565], ["P", "2i", 0.2574, 0.7756, 0.2233], ["P", "2i", 0.2898, 0.3689, 0.3291], ["P", "2i", 0.2981, 0.2406, 0.8481], ["P", "2i", 0.3635, 0.0808, 0.9054], ["P", "2i", 0.3842, 0.6705, 0.089], ["P", "2i", 0.4038, 0.499, 0.129], ["P", "2i", 0.4627, 0.5449, 0.3249], ["P", "2i", 0.4889, 0.9737, 0.7723], ["P", "2i", 0.489, 0.0825, 0.65]], "relaxed_in": "r²SCAN+rVV10", "starting_structure": "a calculated one from the Materials Project"}, "values": {"host_band_gap_eV": 2.34, "stable_charges": [1, 0, -1], "transition_levels": [{"charges": "+1/0", "above_valence_band_eV": 0.78, "below_conduction_band_eV": 1.56}, {"charges": "0/-1", "above_valence_band_eV": 1.74, "below_conduction_band_eV": 0.61}], "formation_energy_with_fermi_level_at_valence_band_top_eV": {"+1": 0.03, "0": 0.81, "-1": 2.54}, "formation_energy_with_fermi_level_in_mid_gap_eV": 0.81, "growth_for_these_energies": {"favours_the_defect": "most", "chemical_potentials_from_elements_at_0_K_eV": {"S": -0.36, "P": 0.0}, "in_equilibrium_with": ["solid PS (structure by analogy)"]}, "unpaired_electrons": {"+1": 0, "0": 1, "-1": 0}, "capture_of_a_carrier": {"charge_before": 1, "captures": "electron", "zero_phonon_line_eV": 1.56, "relaxation_energy_eV": 0.88, "mean_phonon_energy_meV": 17, "huang_rhys_factor": 53.3, "classical_barrier_to_nonradiative_capture_eV": 0.13, "emission_peak_if_radiative_eV": 0.68, "emission_width_at_300_K_eV": 0.51}}, "ground_state": {"method": "r²SCAN+rVV10", "program": "our DFT code", "energy_above_hull_meV_per_atom": 0, "magnetic_order": "none"}, "notes_on_the_results": {"notes": ["Charges from +1 to −1 were calculated, in a supercell of 84 atoms whose images lie 12.4 Å apart. There, at one mean-value k-point, away from Γ, VASP relaxed 13 defect structures with PBEsol, and then, with r²SCAN+rVV10, the best at each charge that the defect held. A relaxation stops, often at its first step in the second functional, once it is predicted to gain under 4 meV more in the first or 8 meV in the second, and that gain is counted. One that runs out of steps may have up to 50 meV left. The size correction (after Kumagai and Oba) uses a static permittivity of 6.2 to 10.4 by axis. Of three sites it is on the one that is lowest at a charge of +1, by 0.02 and 0.10 eV in PBEsol. Its other charges were started only there, and on another site its levels may differ. Of the 21 sites that P has, only three were calculated.", "Aligned by the mean electrostatic potential, HSE06's valence-band top lies 0.29 eV below r²SCAN+rVV10's, and its conduction-band bottom 0.22 eV above r²SCAN+rVV10's, whose gap is 1.84 eV with the supercell's settings. Unless it is said below, a deep level stays put while those edges move, so its depth changes by that edge's shift.", "At a charge of +1, it has 3 P at 2.22 to 2.27 Å, where P had 3 P at 2.24 to 2.30 Å. At a charge of 0, with one unpaired electron and 44% of the atoms' spin on one P, it has 2 P at 2.12 Å, where P had 3 P at 2.24 to 2.30 Å (of which 1 P is now 3.24 Å away), and lies 0.3 Å off the site. At a charge of −1, it has 2 P at 2.11 Å, where P had 3 P at 2.24 to 2.30 Å (of which 1 P is now 3.25 Å away), and lies 0.3 Å off the site.", "At a charge of +1 the defect can capture an electron from the conduction-band bottom, which frees 1.56 eV. The atoms then move, by 6.2 amu^½ Å in mass-weighted distance, and give 0.88 eV to phonons, so the emission peaks at 0.68 eV. By the forces that set off that motion, the phonons' mean energy is 17 meV, and so the Huang–Rhys factor is 53. That makes the band 0.28 eV wide at half its height in the cold, and 0.51 eV at 300 K. The two states' parabolas cross 0.13 eV up, which is the classical barrier to capture without light. Any error in HSE06's gap passes into these energies. Stiff modes rule the phonons' mean energy, so the Huang–Rhys factor is a lower bound. In our tests in GaN, this method's emission peaks were 0.15 to 0.9 eV too low."], "on_the_method": {"known_error": "Twenty donors' levels were 0.15 eV from measured ones on average, but the seven deeper than 0.1 eV were 0.4 off and the worst 1.4; formation energies were 0.5 eV off for Schottky and Frenkel pairs, nearly all in halides, and a like calculation of neutral oxygen vacancies was 0.8 eV off."}}, "run_times": {"this_property": ["Our DFT code, r²SCAN single point, 2 runs (42 atoms): 10 s (12 k-points) and 19 s (48 k-points) on 16 vCPUs (AMD EPYC).", "Our DFT code, r²SCAN single point with band energies, 4 runs (42 atoms, 12 k-points): from 16 s (bands at 15 k-points) to 51 s (bands at 74 k-points) on 16 vCPUs (AMD EPYC), summing to 2.4 min.", "Our DFT code, HSE06 single point with band energies (42 atoms, 6 k-points, bands at 8 k-points): 7.3 min on 32 vCPUs (AMD EPYC).", "Our DFT code, r²SCAN single point with band energies (42 atoms, 24 k-points, bands at 4 k-points): 14 s on 16 vCPUs (AMD EPYC).", "Our DFT code, r²SCAN DFPT Γ-point phonons, permittivity and Born charges with their ground state (42 atoms, 24 k-points, further k-points of its own for the field's response): 6.0 min on 16 vCPUs (AMD EPYC).", "pydefect, finite-size charge corrections, 13 runs: 3 to 4 s each on 4 vCPUs (AMD EPYC), summing to 46 s.", "Its runs, timed or not, include those on the perfect crystal, and any on an element, but not those behind its hull of competing phases."]}}